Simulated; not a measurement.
{"formula": "V7Ge", "space_group": "Pm-3", "property": "surface energy and work function", "of": {"face": "(1 1 1)", "termination": "half a plane of V, with 3 V at 0.70 Å beneath it as cut"}, "method": {"name": "r²SCAN on a slab", "program": "dft", "known_error": "In our r²SCAN tests, work functions were 0.2 eV too low on average and up to 0.7 (37 faces of 16 crystals), and five elements' mean surface energies within 21% of measurement; compounds' are untested."}, "notes": ["The surface stress is rough: in our test on one face of a metal, it went from 0.8 to 1.9 N/m with the mesh and the thickness.", "The cut leaves half of one plane on each side, and a face that ends in a whole plane can have very different values.", "The cut breaks 54.0 V–V (2.43 to 2.90 Å) and 15.4 V–Ge (2.66 Å) bonds per nm², for the two new faces together.", "The slab is bare and stoichiometric. A learned potential (PET-OMat) chose its cut and starting positions, from which r²SCAN relaxed it. A reconstruction may have been missed, and no other thickness was tried."], "values": {"surface_energy_J_per_m2": 2.71, "work_function_eV": 3.76, "tensile_surface_stress_averaged_over_directions_N_per_m": 1.6, "outer_atoms_move_out_from_slab_middle_A": {"V": -0.29}}, "structure": {"cell": {"a": 4.74}, "sites": [["V", "1a", 0, 0, 0], ["V", "6f", 0.2441, 0, 0.5], ["Ge", "1b", 0.5, 0.5, 0.5]], "relaxed_in": "r²SCAN", "starting_structure": "a calculated one, made by putting other elements into a structure from the Materials Project or the Crystallography Open Database and relaxing it with the learned potential PET-OMat", "slab": {"atoms": 64, "thickness_A": 10.9, "surface_cell": {"a": 6.7, "b": 11.61, "gamma": 90.0}}}, "ground_state": {"method": "r²SCAN", "program": "dft", "energy_above_hull_meV_per_atom": 0, "magnetic_order": "none"}, "notes_on_the_results": {"notes": ["Another cut of this face gives 2.72 J/m², as the mean of its two sides."]}, "run_times": {"this_property": ["The learned potential PET-OMat, first guess at the structure, which DFT may not use (8 atoms): 8 s on 4 vCPUs (Intel Xeon).", "The learned potential PET-OMat, screening and relaxations of candidate slabs, 3 runs (at most 112 atoms): from 63 s (1 face) to 3.6 min (9 faces) on 16 vCPUs (AMD EPYC), summing to 5.8 min.", "r²SCAN relaxation in a fixed cell, 2 runs (cell with vacuum, 6 steps): 1.8 min (24 atoms, 64 k-points) and 3.0 min (32 atoms, 36 k-points) on 4 vCPUs (Intel Xeon 6975P-C).", "r²SCAN single point, 2 runs (cell with vacuum): 29 s (24 atoms, 144 k-points) and 30 s (32 atoms, 81 k-points) on 16 vCPUs (AMD EPYC).", "r²SCAN single point, 2 runs (8 atoms): 28 s (2,016 k-points) and 66 s (1,944 k-points) on 4 vCPUs.", "r²SCAN relaxation in a fixed cell, 4 runs (cell with vacuum): from 83 s (32 atoms, 48 k-points, 8 steps) to 2.6 min (32 atoms, 48 k-points, 12 steps) on 16 vCPUs (AMD EPYC), summing to 8.6 min.", "r²SCAN single point, 6 runs: from 30 s (16 atoms, 1,200 k-points) to 1.9 min (64 atoms, 60 k-points, cell with vacuum) on 16 vCPUs (AMD EPYC), summing to 7.6 min.", "r²SCAN single point (8 atoms, 2,160 k-points): 61 s on 4 vCPUs (AMD EPYC).", "Together these used 6.6 vCPU-hours.", "These runs were for 6 cuts of its faces together."]}}